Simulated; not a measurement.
{"formula": "Mg5Ir3", "space_group": "Cmmm", "property": "plasma frequency and Fermi velocity", "method": {"name": "r²SCAN", "program": "The DFT code and BoltzTraP2 26.3.1", "known_error": "In our tests on 28 metals, its plasma frequencies missed the measured ones by 13% in the median and were mostly too high, most of all in the magnets Fe and FeSn, at 1.7 and 2.6 times the measured."}, "notes": ["BoltzTraP2 interpolated the bands from 1793 irreducible k-points. The sums over the Fermi surface are at 300 K, without spin–orbit coupling. The plasma frequency is Drude's, unscreened. All electrons are taken to have one mean free path λ, which isn't calculated. Correlations that make electrons heavier are left out."], "values": {"plasma_frequency_eV": 4.5, "rms_fermi_velocity_1e5_m_per_s": 6.77, "resistivity_times_mean_free_path_1e-16_ohm_m2": 17.6, "lowest_plasma_frequency_eV": 3.13, "highest_plasma_frequency_eV": 5.08, "resistivity_times_mean_free_path_along_best_axis_1e-16_ohm_m2": 13.6, "resistivity_times_mean_free_path_along_worst_axis_1e-16_ohm_m2": 33.5}, "structure": {"cell": {"a": 6.372, "b": 8.843, "c": 4.434}, "sites": [["Mg", "2a", 0, 0, 0], ["Mg", "4e", 0.25, 0.25, 0], ["Mg", "4h", 0.273, 0, 0.5], ["Ir", "2b", 0.5, 0, 0], ["Ir", "4j", 0, 0.2391, 0.5]], "relaxed_in": "r²SCAN", "starting_structure": "a calculated one from the Alexandria database"}, "ground_state": {"method": "r²SCAN", "program": "dft", "energy_above_hull_meV_per_atom": 70, "magnetic_order": "none"}, "notes_on_the_results": {"notes": ["The plasma frequency is 5.08 eV along b, 5.01 along c and 3.13 along a, with a root mean square of 4.50. On their own k-mesh, these sums have 0.26 states per eV and atom at the Fermi level.", "The resistivity times λ is 13.6 × 10⁻¹⁶ Ω m² along b, 14.9 along c and 33.5 along a, with a harmonic mean of 17.6."]}, "run_times": {"this_property": ["r²SCAN single point with band energies (8 atoms, 360 k-points, bands at 115 k-points): 13 s on 4 vCPUs (AMD EPYC).", "r²SCAN single point with band energies, 6 runs (8 atoms, 360 k-points): from 6 s (bands at 320 k-points) to 16 s (bands at 1,793 k-points) on 16 vCPUs (AMD EPYC), summing to 65 s.", "BoltzTraP2, band interpolation and Boltzmann transport, 4 runs (8 atoms, 5 bands): from 9 s (115 irreducible k-points) to 26 s (1,793 irreducible k-points) on 4 vCPUs (AMD EPYC), summing to 58 s.", "Together these used 22 vCPU-minutes."]}}